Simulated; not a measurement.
{"material": "amorphous SiO₂/largely crystalline HfO₂ with an oxide layer of 50% Nb and 50% Sn", "family": "dipole layers between amorphous silica and largely crystalline hafnia", "design": {"dopant": "Sn", "codopant": "Nb", "share": 50}, "added_cations_1e14_per_cm2": {"Nb": 3.63, "Sn": 3.63}, "method": "Learned potentials made this structure. NEP89 quenched the two films, and PET-MAD relaxed them, and then, with every mass set to 25 u, melted the middle of the stack at 5000 K, held it at 3200 K for 4.5 ps, cooled it to 1400 K in 9 ps and then to 100 K, and relaxed it. r²SCAN at 500 eV (PAW, Γ point, dipole correction) then relaxed it for up to 12 steps, towards 0.12 eV/Å. Atoms tagged 0 stayed where the potentials put them, and those tagged 2 moved as one body. The undoped stacks' and crystalline oxides' values were calculated beforehand in the DFT code, with the same PAW files. A threshold shift is the vacuum step of a blank, which is the same stack with a layer of HfO₂, less this stack's.", "check_against_measurements": "This method missed its check: for six elements, differences between mean shifts were 0.32 V off, where 0.25 was allowed and predicting no change gives 0.44. That supports a large change's direction, and not its size. The other quantities are unchecked. No measured shift was compared for Nb. No measured shift was compared for Sn.", "limits": "There is no silicon channel, gate metal or fixed charge, and the layer was put at the interface by hand. The potentials have no explicit long-range electrostatics. PET-MAD's energies favour large dipoles more than r²SCAN's do, so it probably exaggerates differences between layers. The slab's free faces can set its gap. The melt's height is fixed by an assumed volume for each oxide, which the added thickness mostly repeats.", "note": "This is one small glass. Its step scatters from glass to glass by 0.6 to 1.2 V, depending on the layer, so only the mean of many is a prediction. A state's shares are as the DFT code divides it among the atoms, and another division would give other shares.", "zero_of_the_shifts": "The blank only adds HfO₂ to HfO₂, which should shift nothing, yet its vacuum step lies 0.26 ± 0.05 V from that of the stack with no layer, for an unknown cause. So the zero of these shifts is unsure by about that much, and those from the blank were mostly more negative than the measured ones. This layer's mean shift is negative from the blank and positive from the stack with no layer, so the calculation doesn't show which way it moves a threshold.", "threshold_shift_of_all_cells_V": {"mean": -0.095, "standard_error": 0.073, "cells": 119, "mean_from_the_stack_with_no_layer": 0.182}, "left_out_of_the_mean_because": "the gap was under 0.2 eV", "r2SCAN": {"vacuum_step_hafnia_less_silica_eV": -1.259, "slab_gap_eV": 0.015, "highest_filled_state_shares": {"O": 0.91, "Si": 0.04, "Hf": 0.0, "Sn": 0.04, "Nb": 0.0}, "lowest_empty_state_shares": {"O": 0.95, "Si": 0.0, "Hf": 0.03, "Sn": 0.02, "Nb": 0.0}, "threshold_shift_V": -0.381, "largest_force_left_eV_per_angstrom": 0.086, "dopants": {"Nb": {"effective_coordination_number": 4.05, "oxygen_bond_angstrom": 1.879, "share_of_its_oxygens_on_Si": 0.28, "share_of_its_oxygens_on_Hf": 0.61}, "Sn": {"effective_coordination_number": 4.67, "oxygen_bond_angstrom": 2.044, "share_of_its_oxygens_on_Si": 0.12, "share_of_its_oxygens_on_Hf": 0.56}}, "Si_O_Si_bridges": 44, "oxygens_on_one_Si": 9, "O_O_bonds": 0}, "structure_from_the_learned_potentials": {"cell_angstrom": [10.5, 10.5, 30.0], "elements": "O O Si O Si O Si O O O O Si O Si O O Si O O O O O O Si O O O O Si O O O Si Si Si O O Si O O Si O Si O O Si Si O O Si O Si Si O Si Si O O O O O O O O O O O Si O O Si Si O O Hf Hf O O O Hf Hf O O O O Hf Hf O Hf O Hf Hf O O O O O O O Hf Hf O O O O O O O O O Hf Hf O O O Hf Hf O O Hf O Hf O O O O Hf O Hf Hf O Hf Hf O O O O O Hf O Hf O O O O O Sn O Nb O O O O O O O Sn O Nb Sn O Nb Nb O O O Sn O O O", "tags": "00001100111011010101000000110000100001011011001110101111010001100100101011122122111212212221211121221111211112211212122221222111222112221212122111111111111111111111111111", "positions_angstrom": [[2.664, 7.051, 7.687], [5.564, 3.476, 8.158], [6.219, 0.589, 7.188], [2.446, 10.055, 9.098], [4.681, 1.524, 14.422], [8.067, 0.238, 10.678], [6.163, 3.412, 6.657], [1.375, 8.033, 5.654], [2.959, 7.123, 16.786], [9.71, 9.222, 11.921], [6.205, 7.733, 14.652], [8.824, 4.387, 7.476], [5.492, 6.438, 12.46], [5.292, 2.59, 11.627], [7.292, 1.156, 8.3], [10.47, 6.855, 12.534], [5.41, 6.345, 6.164], [4.039, 6.958, 10.115], [6.736, 7.254, 5.855], [0.092, 0.092, 9.951], [0.376, 8.959, 7.905], [8.032, 5.595, 8.155], [9.531, 3.603, 8.716], [0.558, 3.048, 8.738], [3.46, 4.846, 8.736], [6.916, 9.828, 6.453], [4.464, 2.028, 12.892], [4.42, 3.507, 10.633], [0.179, 8.973, 6.307], [4.008, 6.889, 5.47], [3.392, 2.081, 8.758], [5.607, 4.732, 5.84], [6.3, 6.243, 13.859], [7.649, 8.38, 6.646], [3.836, 6.4, 8.614], [9.908, 4.815, 6.335], [5.872, 1.86, 6.191], [10.497, 3.026, 11.767], [5.21, 6.528, 7.763], [1.035, 8.212, 10.4], [7.648, 4.052, 11.116], [7.77, 8.082, 8.256], [5.242, 7.444, 11.16], [9.177, 7.136, 10.18], [9.162, 8.438, 6.008], [3.307, 0.58, 8.136], [7.739, 6.779, 9.4], [9.142, 4.054, 11.832], [7.768, 2.794, 10.129], [0.934, 4.253, 6.229], [0.657, 3.753, 13.026], [4.21, 3.451, 9.022], [7.188, 1.33, 9.906], [0.761, 2.304, 15.903], [0.974, 9.417, 9.303], [9.579, 0.155, 11.196], [0.987, 2.714, 5.608], [6.546, 7.641, 10.255], [1.383, 4.032, 7.759], [1.86, 5.415, 5.596], [4.829, 0.07, 7.884], [0.847, 3.042, 10.351], [5.744, 1.323, 10.675], [2.594, 0.757, 6.681], [7.766, 3.491, 6.676], [6.524, 3.499, 12.188], [0.278, 0.039, 5.8], [2.464, 6.873, 6.067], [4.718, 8.824, 11.808], [0.528, 1.597, 7.989], [10.154, 7.786, 11.242], [1.073, 1.298, 6.46], [7.157, 4.726, 20.012], [3.175, 4.013, 16.227], [8.449, 3.089, 20.275], [2.494, 8.734, 24.109], [1.023, 8.737, 22.716], [5.584, 0.14, 14.318], [8.994, 8.745, 22.509], [2.495, 1.732, 24.109], [5.78, 8.858, 19.775], [0.245, 10.285, 20.821], [9.456, 1.536, 19.43], [1.348, 10.485, 24.53], [9.6, 9.643, 18.198], [2.494, 5.23, 24.107], [10.411, 3.483, 22.994], [9.542, 8.662, 14.462], [7.748, 5.235, 24.093], [3.792, 6.983, 24.479], [5.157, 6.984, 23.004], [2.616, 5.448, 17.553], [3.791, 10.483, 24.484], [10.37, 3.705, 20.848], [7.807, 9.345, 19.897], [0.541, 7.084, 20.976], [8.994, 1.734, 22.511], [1.87, 0.31, 17.707], [1.026, 5.233, 22.71], [5.155, 10.484, 23.006], [5.24, 5.266, 20.022], [3.293, 1.224, 15.133], [0.684, 6.142, 14.816], [8.662, 1.747, 16.957], [3.74, 8.738, 22.523], [4.572, 4.968, 18.164], [9.247, 6.701, 19.44], [6.97, 1.914, 19.566], [3.736, 8.638, 19.161], [6.27, 8.735, 22.71], [5.158, 3.483, 23.003], [7.861, 0.446, 18.432], [4.915, 3.414, 20.742], [6.272, 1.732, 22.717], [9.158, 4.12, 18.617], [10.413, 6.984, 22.992], [2.613, 7.708, 20.557], [9.045, 6.987, 24.462], [6.602, 10.482, 24.528], [7.747, 8.736, 24.095], [8.998, 5.236, 22.508], [7.838, 5.84, 18.238], [1.347, 3.484, 24.53], [9.043, 10.487, 24.472], [3.744, 1.731, 22.523], [8.528, 6.984, 16.764], [9.788, 5.112, 13.749], [1.196, 2.811, 18.311], [7.749, 1.733, 24.099], [10.409, 10.487, 22.996], [3.792, 3.48, 24.479], [9.28, 8.695, 16.444], [9.781, 8.662, 20.023], [6.272, 5.235, 22.709], [6.603, 3.488, 24.524], [1.35, 6.982, 24.525], [4.75, 7.076, 20.898], [9.042, 3.486, 24.464], [0.291, 5.363, 19.722], [3.744, 5.23, 22.523], [4.748, 1.588, 19.734], [1.026, 1.735, 22.714], [6.604, 6.986, 24.523], [0.879, 8.651, 16.151], [1.271, 8.406, 19.11], [6.339, 6.98, 18.89], [0.986, 1.147, 19.498], [7.311, 5.416, 10.439], [9.922, 3.093, 16.882], [2.848, 1.253, 20.036], [0.667, 5.322, 17.765], [4.362, 2.26, 17.802], [9.356, 4.183, 15.495], [2.189, 8.64, 13.424], [7.471, 9.731, 16.516], [9.998, 1.489, 12.032], [2.566, 2.053, 16.818], [5.848, 10.377, 18.466], [0.754, 7.914, 14.309], [2.473, 8.907, 17.506], [5.185, 10.418, 20.923], [5.26, 4.05, 16.368], [5.85, 9.296, 15.58], [7.836, 5.79, 13.684], [2.458, 5.858, 19.68], [5.458, 5.299, 14.942], [3.069, 9.903, 12.005], [6.878, 4.367, 17.127], [5.604, 2.547, 15.275], [4.278, 9.313, 16.418]]}, "structure_after_r2SCAN": {"cell_angstrom": [10.5, 10.5, 30.0], "elements": "O O Si O Si O Si O O O O Si O Si O O Si O O O O O O Si O O O O Si O O O Si Si Si O O Si O O Si O Si O O Si Si O O Si O Si Si O Si Si O O O O O O O O O O O Si O O Si Si O O Hf Hf O O O Hf Hf O O O O Hf Hf O Hf O Hf Hf O O O O O O O Hf Hf O O O O O O O O O Hf Hf O O O Hf Hf O O Hf O Hf O O O O Hf O Hf Hf O Hf Hf O O O O O Hf O Hf O O O O O Sn O Nb O O O O O O O Sn O Nb Sn O Nb Nb O O O Sn O O O", "tags": "00001100111011010101000000110000100001011011001110101111010001100100101011122122111212212221211121221111211112211212122221222111222112221212122111111111111111111111111111", "positions_angstrom": [[2.664, 7.051, 7.687], [5.564, 3.476, 8.158], [6.219, 0.589, 7.188], [2.446, 10.055, 9.098], [4.796, 1.471, 14.345], [8.039, 0.18, 10.677], [6.163, 3.412, 6.657], [1.375, 8.033, 5.654], [3.146, 7.102, 16.607], [9.688, 9.137, 11.871], [6.391, 7.726, 14.54], [8.824, 4.387, 7.476], [5.558, 6.437, 12.414], [5.306, 2.602, 11.598], [7.292, 1.156, 8.3], [10.627, 6.775, 12.464], [5.41, 6.345, 6.164], [4.074, 6.974, 10.106], [6.736, 7.254, 5.855], [0.069, 0.063, 9.945], [0.376, 8.959, 7.905], [8.032, 5.595, 8.155], [9.531, 3.603, 8.716], [0.558, 3.048, 8.738], [3.46, 4.846, 8.736], [6.916, 9.828, 6.453], [4.482, 2.013, 12.85], [4.433, 3.531, 10.629], [0.179, 8.973, 6.307], [4.008, 6.889, 5.47], [3.392, 2.081, 8.758], [5.607, 4.732, 5.84], [6.438, 6.235, 13.771], [7.649, 8.38, 6.646], [3.836, 6.4, 8.614], [9.908, 4.815, 6.335], [5.872, 1.86, 6.191], [10.527, 2.932, 11.762], [5.21, 6.528, 7.763], [1.088, 8.207, 10.383], [7.707, 4.007, 11.136], [7.77, 8.082, 8.256], [5.287, 7.439, 11.132], [9.252, 7.08, 10.142], [9.162, 8.438, 6.008], [3.307, 0.58, 8.136], [7.806, 6.748, 9.397], [9.201, 3.997, 11.835], [7.831, 2.74, 10.163], [0.934, 4.253, 6.229], [0.725, 3.641, 13.008], [4.21, 3.451, 9.022], [7.201, 1.303, 9.905], [0.929, 2.193, 15.857], [0.977, 9.415, 9.296], [9.554, 0.088, 11.186], [0.987, 2.714, 5.608], [6.622, 7.584, 10.245], [1.383, 4.032, 7.759], [1.86, 5.415, 5.596], [4.829, 0.07, 7.884], [0.855, 2.983, 10.343], [5.744, 1.341, 10.639], [2.594, 0.757, 6.681], [7.766, 3.491, 6.676], [6.544, 3.494, 12.176], [0.278, 0.039, 5.8], [2.464, 6.873, 6.067], [4.852, 8.871, 11.719], [0.528, 1.597, 7.989], [10.228, 7.731, 11.22], [1.073, 1.298, 6.46], [7.382, 4.673, 19.837], [3.373, 3.952, 16.108], [8.662, 3.059, 20.103], [2.7, 8.673, 23.93], [1.23, 8.676, 22.537], [5.711, 0.108, 14.164], [9.201, 8.684, 22.33], [2.702, 1.671, 23.93], [6.019, 8.784, 19.614], [0.462, 10.249, 20.664], [9.685, 1.51, 19.228], [1.555, 10.424, 24.351], [9.823, 9.59, 18.034], [2.701, 5.169, 23.928], [10.618, 3.422, 22.815], [9.827, 8.515, 14.312], [7.955, 5.175, 23.914], [3.999, 6.922, 24.3], [5.364, 6.924, 22.825], [2.828, 5.426, 17.394], [3.998, 10.422, 24.305], [10.598, 3.61, 20.691], [8.033, 9.276, 19.723], [0.785, 7.022, 20.814], [9.201, 1.674, 22.332], [2.175, 0.315, 17.748], [1.233, 5.172, 22.532], [5.362, 10.423, 22.827], [5.474, 5.216, 19.859], [3.436, 1.13, 15.091], [0.922, 6.012, 14.732], [8.781, 1.7, 16.788], [3.947, 8.677, 22.344], [4.786, 4.933, 18.013], [9.484, 6.639, 19.296], [7.197, 1.852, 19.435], [3.961, 8.597, 19.018], [6.476, 8.674, 22.531], [5.365, 3.422, 22.824], [8.097, 0.379, 18.269], [5.171, 3.354, 20.596], [6.479, 1.672, 22.538], [9.394, 4.085, 18.471], [10.62, 6.924, 22.813], [2.838, 7.654, 20.394], [9.252, 6.927, 24.283], [6.808, 10.421, 24.349], [7.954, 8.675, 23.916], [9.204, 5.175, 22.33], [8.082, 5.813, 18.072], [1.554, 3.424, 24.351], [9.25, 10.426, 24.293], [3.951, 1.67, 22.344], [8.761, 6.976, 16.615], [9.932, 5.075, 13.68], [1.437, 2.833, 18.25], [7.956, 1.672, 23.92], [10.616, 10.426, 22.817], [3.999, 3.419, 24.3], [9.482, 8.691, 16.259], [10.017, 8.598, 19.835], [6.479, 5.175, 22.53], [6.809, 3.427, 24.346], [1.557, 6.921, 24.346], [4.989, 7.026, 20.733], [9.249, 3.425, 24.286], [0.545, 5.299, 19.571], [3.95, 5.169, 22.344], [5.077, 1.538, 19.565], [1.232, 1.674, 22.535], [6.81, 6.925, 24.344], [1.114, 8.68, 16.028], [1.502, 8.351, 18.957], [6.567, 6.927, 18.724], [1.205, 1.189, 19.445], [7.382, 5.365, 10.413], [10.066, 3.015, 16.777], [3.084, 1.316, 20.085], [0.89, 5.325, 17.624], [4.554, 2.203, 17.72], [9.52, 4.139, 15.42], [2.445, 8.466, 13.277], [7.693, 9.718, 16.335], [9.981, 1.416, 12.036], [2.749, 2.042, 16.736], [6.082, 10.326, 18.313], [1.044, 7.779, 14.263], [2.7, 8.888, 17.376], [5.398, 10.364, 20.759], [5.472, 4.015, 16.253], [6.037, 9.296, 15.447], [7.958, 5.762, 13.557], [2.696, 5.81, 19.525], [5.625, 5.282, 14.854], [3.154, 9.85, 11.94], [7.095, 4.32, 16.999], [5.743, 2.484, 15.177], [4.482, 9.304, 16.311]]}, "run_times": ["melt and quench of 2 cells with the learned potential PET-MAD, 64 runs (170 atoms): 2,131 to 8,545 s each on 4 vCPUs (AMD EPYC, Intel Xeon).", "r²SCAN relaxation, 128 runs (170 atoms): 104 to 881 s each on 16 vCPUs (AMD EPYC, Intel Xeon).", "HSE06 single point, 3 runs (170 atoms): 659 to 1,040 s each on 16 vCPUs (AMD EPYC, Intel Xeon)."]}